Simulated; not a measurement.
{"material": "ZnS with Mg on 33.3% of the cation sites, stress-free", "series": ["Wurtzites with 16 Mg on cation sites, in a cell of 48 formula units, stress-free: the host changes", "ZnS with n Mg on cation sites, in a cell of 48 formula units, stress-free: the number n changes", "ZnS with 16 X on cation sites, in a cell of 48 formula units, stress-free: the element X changes"], "method": "Plane-wave PAW DFT in our DFT code, with static nuclei, in a neutral periodic cell of 48 formula units, Zn32Mg16S48. Structures were searched with the learned potential PET-MAD, which also proposed the steps, and relaxed on r²SCAN+rVV10's forces at the k-point (¼, ¼, ¼). Values in r²SCAN, PBEsol and LDA are each relaxed again in that functional, on its own lattice, and HSE06's are single points on the r²SCAN+rVV10 structures. Energies, gaps and charges are taken on four k-points that include Γ, after a search for lower electronic states, which also tries spin in the main method, and in the others if the gap is narrow. A gap is between the last filled and the first empty level there, a defect's included. The smooth cutoff is centred at 570 eV, or 510 eV in HSE06. The cell's size and c/a are free, and it keeps its hexagonal shape. The cations are in one fixed quasi-random arrangement. Coordinations are Hoppe's effective ones, with their weighted bond lengths. The dopants' and vacancies' sites aren't searched again in the reversed state, so it can differ in energy. Uniform reversal is a climbing elastic band on which the columns of atoms along c are held in step. The atoms are otherwise free. A barrier is its top over the starting state. That top wasn't tested for a second unstable direction, so a lower way may lie beside it. The polarisation is half the charge that a reversal moves along c, by Berry phases. Those phases, and the images' and the reversed state's energies, are at (¼, ¼, ¼). The steepest slope is the field along c at which the band's own path would run downhill throughout. Nothing is relaxed in a field, so it only estimates the intrinsic coercive field. Real films switch by nuclei and moving walls, at lower fields. The free path holds no atoms, and its barrier depends on the cell's size. It was searched with PET-MAD, on which its way between the saddles rests. The other methods have only the saddle that is highest in the main one.", "known_errors": ["The checks against measurements give mean differences, for r²SCAN+rVV10 unless another method is named. Our marks were set beforehand. A value's is in brackets, and changes between compositions or stresses have to be within 50% of their size, with 80% going the right way.", "The polarisation, against the remanent one of AlScN, AlBN, AlYN, AlGdN, GaScN and ZnMgO films: 7% off on 15 values (mark 10%); the changes are 37% off; 6 of 6 go the right way. This met our marks.", "The steepest slope of a uniform reversal's energy against its polarisation, in stress-free cells, against alloy films' coercive fields: 4.0 times as large on 9 values (mark 50%). This missed our marks. In clamped AlScN it's 6 times. Films switch by nuclei and moving walls.", "That slope's relative changes, against those of coercive fields: the changes are 39% off; 12 of 14 go the right way. This met our marks.", "Barriers have no measured values. Other dopants weren't checked, nor the effects of vacancies.", "VASP's r²SCAN+rVV10 differs by 1% on 6 barriers (of 228 meV per formula unit on average).", "In undoped crystals, on 24 barriers (of 409 meV per formula unit on average), the differences from the RPA are 3% for r²SCAN+rVV10, 4% for r²SCAN, 8% for PBEsol, 4% for LDA and 2% for HSE06.", "The free path is searched twice, the second time harder, and the lower sound one is kept. ", "Our DFT code warns that the Berry phases' mesh is coarse, but 2×2×4 k-points changed 7 polarisations by 0.2% at most.", "Another quasi-random arrangement of the dopants changed 12 uniform barriers by 4% on average, and 19 meV per formula unit at most."], "starting_state": {"r²SCAN+rVV10": {"a_A": 3.864, "c_A": 6.305, "c_over_a": 1.631, "mean_u": 0.3757, "least_and_most_buckling_of_a_column_A": [0.71, 0.83], "volume_per_cation_site_A3": 40.77, "by_element": {"Zn": {"coordination": 4.0, "bond_A": 2.337, "bader_charge_e": 0.97}, "Mg": {"coordination": 4.0, "bond_A": 2.425, "bader_charge_e": 1.67}, "S": {"coordination": 4.0, "bond_A": 2.363, "bader_charge_e": -1.21}}}, "gap_eV": {"r²SCAN+rVV10": 3.14, "HSE06": 3.8}}, "uniform_reversal": {"by the layered hexagonal structure": {"motion": "Each buckled layer flattens, and buckles the other way.", "barrier_meV_per_formula_unit": {"r²SCAN+rVV10": 253.4, "r²SCAN": 259.8, "PBEsol": 235.3, "LDA": 247.6, "HSE06": 251.0}, "polarisation_uC_per_cm2": {"r²SCAN+rVV10": 61.1, "r²SCAN": 60.6, "PBEsol": 61.2, "LDA": 62.7}, "steepest_slope_as_a_field_there_and_back_MV_per_cm": {"r²SCAN+rVV10": [31.1, 31.0], "r²SCAN": [31.5, 31.5], "PBEsol": [30.0, 30.1], "LDA": [31.6, 31.6]}, "reversed_state's_energy_meV_per_formula_unit": {"r²SCAN+rVV10": 0.1, "r²SCAN": 0.1, "PBEsol": 0.1, "LDA": 0.2}, "r²SCAN+rVV10": {"anions'_mean_travel_against_the_cations_A": 1.567, "effective_charge_of_an_anion_over_that_travel_e": -1.98, "images": {"charge_switched_uC_per_cm2": [0.0, 2.2, 5.4, 10.4, 18.4, 30.4, 45.1, 61.2, 77.1, 91.7, 103.6, 111.7, 116.7, 119.9, 122.2], "energy_meV_per_formula_unit": [0.0, 8.8, 33.8, 72.3, 122.2, 181.1, 232.9, 253.7, 233.1, 181.7, 122.9, 72.8, 34.2, 9.0, 0.1], "largest_force_left_eV_per_A": 0.04}}, "top": {"r²SCAN+rVV10": {"a_A": 4.057, "c_A": 5.577, "c_over_a": 1.375, "mean_u": 0.5001, "least_and_most_buckling_of_a_column_A": [0.0, 0.0], "volume_per_cation_site_A3": 39.75, "by_element": {"Zn": {"coordination": 3.6, "bond_A": 2.339, "bader_charge_e": 1.01}, "Mg": {"coordination": 4.5, "bond_A": 2.487, "bader_charge_e": 1.69}, "S": {"coordination": 3.8, "bond_A": 2.385, "bader_charge_e": -1.24}}}, "gap_eV": {"r²SCAN+rVV10": 2.1, "HSE06": 2.76}}}}, "lowest_free_path_found": {"search": "PET-MAD relaxed 10 paths, towards 1 reversed state. The one that was kept, by its r²SCAN+rVV10 top, began as the route by the layered hexagonal structure, taken by single columns. It has 23 high summits in PET-MAD, of which r²SCAN+rVV10 refined 1.", "barrier_meV_per_formula_unit": {"r²SCAN+rVV10": 73.8, "r²SCAN": 68.1, "PBEsol": 67.5, "LDA": 74.7, "HSE06": 62.9}, "r²SCAN+rVV10": {"barrier_eV_per_cell": 3.54, "barrier_over_the_lowest_uniform_one": 0.29, "columns_at_the_top": {"under a fifth of the way": 7, "on their way": 1, "over four fifths of the way": 16}}, "top": {"r²SCAN+rVV10": {"a_A": 3.895, "c_A": 6.344, "c_over_a": 1.629, "mean_u": 0.5452, "least_and_most_buckling_of_a_column_A": [-0.85, 0.83], "volume_per_cation_site_A3": 41.67, "by_element": {"Zn": {"coordination": 3.9, "bond_A": 2.335, "bader_charge_e": 0.98}, "Mg": {"coordination": 4.0, "bond_A": 2.426, "bader_charge_e": 1.68}, "S": {"coordination": 3.9, "bond_A": 2.362, "bader_charge_e": -1.21}}}, "gap_eV": {"r²SCAN+rVV10": 2.97, "HSE06": 3.63}}}, "changes": {"from": "ZnS, stress-free", "the barrier to uniform reversal by the layered hexagonal structure, in meV per formula unit": {"r²SCAN+rVV10": -96.3, "r²SCAN": -89.1, "PBEsol": -105.9, "LDA": -114.0, "HSE06": -84.1, "methods_agree_on_the_sign": "yes"}, "the barrier on the lowest free path found, in meV per formula unit": {"r²SCAN+rVV10": -14.0, "r²SCAN": -12.8, "PBEsol": -13.4, "LDA": -15.4, "HSE06": -10.8, "methods_agree_on_the_sign": "yes"}, "the polarisation that reverses by the layered hexagonal structure, in μC/cm²": {"r²SCAN+rVV10": -3.1, "r²SCAN": -2.9, "PBEsol": -3.2, "LDA": -3.4, "methods_agree_on_the_sign": "yes"}}, "r²SCAN+rVV10_structure_at_the_top_by_the_layered_hexagonal_structure": {"cell_A": [[12.171, 0.0, 0.0], [0.0, 14.053, 0.0], [0.0, 0.0, 11.154]], "fractional_positions": {"Zn": "0.0026 0.0105 0.9688; 0.1657 0.2504 0.9658; 0.0012 0.1623 0.2260; 0.9937 0.0013 0.4692; 0.1623 0.2510 0.4720; 0.9949 0.1706 0.7116; 0.1582 0.4169 0.7157; 0.9999 0.6725 0.2048; 0.1644 0.9206 0.2234; 0.9915 0.5002 0.4631; 0.9962 0.6669 0.7327; 0.1613 0.9190 0.7147; 0.3329 0.1650 0.2177; 0.4980 0.4077 0.2213; 0.5066 0.2467 0.4785; 0.3340 0.4991 0.9687; 0.5006 0.7438 0.9756; 0.5010 0.9208 0.2165; 0.5078 0.7521 0.4620; 0.5057 0.9120 0.7209; 0.8356 0.2504 0.9765; 0.6673 0.1633 0.2073; 0.6717 0.9982 0.4698; 0.8304 0.2470 0.4609; 0.6741 0.1648 0.7306; 0.8334 0.4171 0.7197; 0.6628 0.4993 0.9781; 0.8356 0.9200 0.2051; 0.6694 0.4987 0.4609; 0.8326 0.7507 0.4665; 0.6742 0.6686 0.7199; 0.8364 0.9198 0.7329", "Mg": "0.1655 0.4136 0.2218; 0.9993 0.4956 0.9744; 0.1677 0.7538 0.9672; 0.1604 0.7517 0.4701; 0.3326 0.9980 0.9632; 0.5003 0.2523 0.9603; 0.3362 0.0025 0.4736; 0.3313 0.1659 0.7195; 0.5048 0.4174 0.7166; 0.3344 0.6669 0.2264; 0.3335 0.4961 0.4700; 0.3344 0.6674 0.7118; 0.6676 0.9986 0.9678; 0.8307 0.4137 0.2182; 0.8333 0.7525 0.9713; 0.6669 0.6671 0.2182", "S": "0.9988 0.0006 0.2215; 0.1670 0.2396 0.2228; 0.9973 0.1664 0.4721; 0.1529 0.4156 0.4570; 0.9994 0.0046 0.7166; 0.1574 0.2550 0.7151; 0.0001 0.1730 0.9657; 0.1753 0.4131 0.9807; 0.9977 0.5094 0.2090; 0.1627 0.7546 0.2204; 0.9902 0.6620 0.4747; 0.1596 0.9233 0.4654; 0.9970 0.4993 0.7286; 0.1599 0.7541 0.7170; 0.0018 0.6656 0.9631; 0.1591 0.9229 0.9728; 0.3350 0.0012 0.2214; 0.4981 0.2453 0.2109; 0.3349 0.1762 0.4795; 0.5099 0.4102 0.4823; 0.3341 0.9903 0.7155; 0.5103 0.2437 0.7280; 0.3267 0.1682 0.9577; 0.4980 0.4240 0.9556; 0.3414 0.4948 0.2322; 0.4991 0.7594 0.2205; 0.3398 0.6722 0.4702; 0.5098 0.9160 0.4732; 0.3224 0.4949 0.7066; 0.5112 0.7479 0.7172; 0.3364 0.6618 0.9681; 0.4992 0.9068 0.9644; 0.6673 0.9983 0.2105; 0.8353 0.2404 0.2242; 0.6666 0.1618 0.4638; 0.8324 0.4138 0.4600; 0.6695 0.0005 0.7271; 0.8314 0.2534 0.7133; 0.6741 0.1699 0.9742; 0.8238 0.4127 0.9781; 0.6552 0.4935 0.2221; 0.8392 0.7565 0.2114; 0.6703 0.6654 0.4572; 0.8326 0.9147 0.4707; 0.6777 0.5070 0.7170; 0.8335 0.7540 0.7264; 0.6633 0.6623 0.9811; 0.8442 0.9238 0.9673"}}, "run_times": ["one route's r²SCAN+rVV10 relaxations and elastic bands in our DFT code, with starts and steps from PET-MAD (96 atoms): 919 s on 8 vCPUs (AMD EPYC 9755).", "a search for paths with PET-MAD, and its r²SCAN+rVV10 saddles in our DFT code, 2 runs (96 atoms): 2,472 to 4,707 s each on 16 vCPUs (AMD EPYC 9755, Intel Xeon 6975P-C).", "r²SCAN+rVV10 single points in our DFT code, with a search for lower electronic states and Bader charges (96 atoms): 1,198 s on 8 vCPUs (AMD EPYC 9755).", "the phases, bands and saddle relaxed again in r²SCAN, in our DFT code, with steps from PET-MAD (96 atoms): 1,192 s on 8 vCPUs (AMD EPYC 9755).", "r²SCAN single points in our DFT code, with a search for lower electronic states (96 atoms): 225 s on 8 vCPUs (AMD EPYC 9755).", "the phases, bands and saddle relaxed again in PBEsol, in our DFT code, with steps from PET-MAD (96 atoms): 786 s on 8 vCPUs (AMD EPYC 9755).", "PBEsol single points in our DFT code, with a search for lower electronic states (96 atoms): 348 s on 8 vCPUs (AMD EPYC 9755).", "the phases, bands and saddle relaxed again in LDA, in our DFT code, with steps from PET-MAD (96 atoms): 688 s on 8 vCPUs (AMD EPYC 9755).", "LDA single points in our DFT code, with a search for lower electronic states (96 atoms): 292 s on 8 vCPUs (AMD EPYC 9755).", "HSE06 single points in our DFT code, with a search for lower electronic states (96 atoms): 80 s on one H100.", "r²SCAN+rVV10 single points in our DFT code, with a search for lower electronic states and Berry phases (96 atoms): 435 s on 8 vCPUs (AMD EPYC 9755).", "r²SCAN single points in our DFT code, with a search for lower electronic states and Berry phases (96 atoms): 475 s on 8 vCPUs (AMD EPYC 9755).", "PBEsol single points in our DFT code, with a search for lower electronic states and Berry phases (96 atoms): 267 s on 8 vCPUs (AMD EPYC 9755).", "LDA single points in our DFT code, with a search for lower electronic states and Berry phases (96 atoms): 234 s on 8 vCPUs (AMD EPYC 9755)."]}